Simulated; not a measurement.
{"material": "amorphous Lu₀.₆Y₀.₄O₁.₅ on GaN", "family": "amorphous insulators on GaN and silicon carbide", "design": {"channel": "GaN", "host": "Lu", "guest": "Y", "share": 0.4, "nitrogen": 0}, "what": "one periodic stack of partly crystallised Lu₀.₆Y₀.₄O₁.₅ and GaN(0001), with two interfaces", "formula": "Ga120Lu24Y16H18N120O69", "method": "Quenched from the melt with the learned potential PET-MAD, and partly relaxed in r²SCAN with the channel's inner planes held. The barriers use this stack's line-up, HSE06 edges for the channel, and dielectric-dependent PBE0 edges for the vibrating glass. The channel is two mirrored halves, whose backs are capped with hydrogen and face each other across a gap.", "check_against_measurements": {"summary": "Barriers for holes were compared with 18 photoemission values from three groups, mostly of simple oxides on GaN. A change of insulator within one group's values was 0.63 eV off, against 1.03 eV for predicting no change, but among the metal oxides alone it was hardly better than predicting no change. Barriers for electrons failed the same check (1.6 eV off, no better than no change), and oxynitrides, the interface's own dipole and the other properties are unchecked.", "properties": {"barrier for holes": {"bar": "missed, with an error in a change of 0.63 eV, where 0.5 was allowed and predicting no change gives 1.03", "least_change_taken_as_resolved": "0.65 eV"}}, "failed": {"barrier for electrons": "an error in a change of 1.63 eV, against a bar of 0.50 and 1.60 for predicting no change"}}, "known_limit": "Against 12 measured cases on GaN and SiC, ten of this method's conduction edges were within about 0.8 eV, as often high as low. MgO's was about 3 eV too low, and that of an oxide of Al and Ti 1.5 eV too high. So a change in the barrier for electrons between insulators was no better than predicting none.", "caveats": ["By our own rule, a cell is partly crystallised if its cations' strongest Bragg peak is over half a perfect crystal's. Glassy ones have 0.15 to 0.4 of it, and some lie between.", "The hybrid's gaps of these glasses can miss those of real films by about 2 eV either way. Silica's is 9.9 eV against a measured 8.9 (Afanas'ev and Stesmans, 2000), and MgO's barriers on GaN are 2.3 eV for holes and 0.1 for electrons, against a measured 1.2 and 2.8 (Supardan and colleagues, 2019)."], "caution": "Some of these results are doubtful; see the notes after them.", "quench_ps": 13.8, "partly_crystallised": true, "strongest_bragg_peak_of_the_cations": 0.663, "barriers_ev": {"electrons": 1.426, "holes": 1.103}, "r2scan_gap_at_one_k_point_ev": 1.884, "largest_force_left_ev_angstrom": 0.05, "structure_from_learned_potential": {"lattice_angstrom": [[9.567, 5.524, 0.0], [-9.567, 5.524, 0.0], [0.0, 0.0, 45.205]], "sites_fractional": [["Ga", 0.9962, 0.4989, 0.6193], ["Ga", 0.164, 0.8326, 0.6209], ["Ga", 0.9999, 0.003, 0.6202], ["Ga", 0.1641, 0.3347, 0.6222], ["Ga", 0.3312, 0.6656, 0.6215], ["Ga", 0.3304, 0.1688, 0.6194], ["Ga", 0.4981, 0.4989, 0.6214], ["Ga", 0.666, 0.8344, 0.6216], ["Ga", 0.4971, 0.999, 0.6198], ["Ga", 0.6635, 0.3327, 0.6215], ["Ga", 0.831, 0.6667, 0.6202], ["Ga", 0.8303, 0.1653, 0.6198], ["N", 0.1652, 0.666, 0.6065], ["N", 0.33, 0.9994, 0.6065], ["N", 0.1642, 0.1699, 0.6062], ["N", 0.3312, 0.4991, 0.6073], ["N", 0.4985, 0.8321, 0.6069], ["N", 0.4987, 0.3344, 0.6061], ["N", 0.6644, 0.6672, 0.607], ["N", 0.8318, 0.9995, 0.6062], ["N", 0.6636, 0.1668, 0.6064], ["N", 0.8291, 0.4994, 0.6063], ["N", 0.9984, 0.834, 0.6067], ["N", 0.9983, 0.3327, 0.6064], ["Ga", 0.1669, 0.6667, 0.5633], ["Ga", 0.3328, 0.9998, 0.5632], ["Ga", 0.1663, 0.1675, 0.5632], ["Ga", 0.333, 0.4996, 0.5638], ["Ga", 0.5, 0.8329, 0.5635], ["Ga", 0.5002, 0.3339, 0.5633], ["Ga", 0.6662, 0.6668, 0.5636], ["Ga", 0.833, 0.9997, 0.5632], ["Ga", 0.6664, 0.1671, 0.5633], ["Ga", 0.8324, 0.4996, 0.5632], ["Ga", 1.0, 0.8335, 0.5634], ["Ga", 0.0003, 0.3331, 0.5633], ["N", 0.0, 0.5, 0.5491], ["N", 0.1667, 0.8333, 0.5491], ["N", 0.0, 0.0, 0.5491], ["N", 0.1667, 0.3333, 0.5491], ["N", 0.3333, 0.6667, 0.5491], ["N", 0.3333, 0.1667, 0.5491], ["N", 0.5, 0.5, 0.5491], ["N", 0.6667, 0.8333, 0.5491], ["N", 0.5, 0.0, 0.5491], ["N", 0.6667, 0.3333, 0.5491], ["N", 0.8333, 0.6667, 0.5491], ["N", 0.8333, 0.1667, 0.5491], ["Ga", 0.0, 0.5, 0.5058], ["Ga", 0.1667, 0.8333, 0.5058], ["Ga", 0.0, 0.0, 0.5058], ["Ga", 0.1667, 0.3333, 0.5058], ["Ga", 0.3333, 0.6667, 0.5058], ["Ga", 0.3333, 0.1667, 0.5058], ["Ga", 0.5, 0.5, 0.5058], ["Ga", 0.6667, 0.8333, 0.5058], ["Ga", 0.5, 0.0, 0.5058], ["Ga", 0.6667, 0.3333, 0.5058], ["Ga", 0.8333, 0.6667, 0.5058], ["Ga", 0.8333, 0.1667, 0.5058], ["N", 0.1667, 0.6667, 0.4916], ["N", 0.3333, 1.0, 0.4916], ["N", 0.1667, 0.1667, 0.4916], ["N", 0.3333, 0.5, 0.4916], ["N", 0.5, 0.8333, 0.4916], ["N", 0.5, 0.3333, 0.4916], ["N", 0.6667, 0.6667, 0.4916], ["N", 0.8333, 1.0, 0.4916], ["N", 0.6667, 0.1667, 0.4916], ["N", 0.8333, 0.5, 0.4916], ["N", 0.0, 0.8333, 0.4916], ["N", 1.0, 0.3333, 0.4916], ["Ga", 0.1667, 0.6667, 0.4483], ["Ga", 0.3333, 1.0, 0.4483], ["Ga", 0.1667, 0.1667, 0.4483], ["Ga", 0.3333, 0.5, 0.4483], ["Ga", 0.5, 0.8333, 0.4483], ["Ga", 0.5, 0.3333, 0.4483], ["Ga", 0.6667, 0.6667, 0.4483], ["Ga", 0.8333, 1.0, 0.4483], ["Ga", 0.6667, 0.1667, 0.4483], ["Ga", 0.8333, 0.5, 0.4483], ["Ga", 0.0, 0.8333, 0.4483], ["Ga", 1.0, 0.3333, 0.4483], ["N", 0.0, 0.5, 0.4342], ["N", 0.1667, 0.8333, 0.4342], ["N", 0.0, 0.0, 0.4342], ["N", 0.1667, 0.3333, 0.4342], ["N", 0.3333, 0.6667, 0.4342], ["N", 0.3333, 0.1667, 0.4342], ["N", 0.5, 0.5, 0.4342], ["N", 0.6667, 0.8333, 0.4342], ["N", 0.5, 0.0, 0.4342], ["N", 0.6667, 0.3333, 0.4342], ["N", 0.8333, 0.6667, 0.4342], ["N", 0.8333, 0.1667, 0.4342], ["Ga", 0.0, 0.5, 0.3909], ["Ga", 0.1667, 0.8333, 0.3909], ["Ga", 0.0, 0.0, 0.3909], ["Ga", 0.1667, 0.3333, 0.3909], ["Ga", 0.3333, 0.6667, 0.3909], ["Ga", 0.3333, 0.1667, 0.3909], ["Ga", 0.5, 0.5, 0.3909], ["Ga", 0.6667, 0.8333, 0.3909], ["Ga", 0.5, 0.0, 0.3909], ["Ga", 0.6667, 0.3333, 0.3909], ["Ga", 0.8333, 0.6667, 0.3909], ["Ga", 0.8333, 0.1667, 0.3909], ["N", 0.1667, 0.6667, 0.3767], ["N", 0.3333, 1.0, 0.3767], ["N", 0.1667, 0.1667, 0.3767], ["N", 0.3333, 0.5, 0.3767], ["N", 0.5, 0.8333, 0.3767], ["N", 0.5, 0.3333, 0.3767], ["N", 0.6667, 0.6667, 0.3767], ["N", 0.8333, 1.0, 0.3767], ["N", 0.6667, 0.1667, 0.3767], ["N", 0.8333, 0.5, 0.3767], ["N", 0.0, 0.8333, 0.3767], ["N", 1.0, 0.3333, 0.3767], ["H", 0.3333, 1.0, 0.3541], ["H", 0.1667, 0.1667, 0.3541], ["H", 0.3333, 0.5, 0.3541], ["H", 0.5, 0.8333, 0.3541], ["H", 0.6667, 0.6667, 0.3541], ["H", 0.6667, 0.1667, 0.3541], ["H", 0.8333, 0.5, 0.3541], ["H", 0.0, 0.8333, 0.3541], ["H", 1.0, 0.3333, 0.3541], ["Ga", 0.0039, 0.505, 0.9989], ["Ga", 0.1667, 0.8375, 0.0007], ["Ga", 0.9978, 0.0053, 0.9997], ["Ga", 0.1636, 0.3407, 0.9995], ["Ga", 0.3372, 0.6675, 0.9999], ["Ga", 0.33, 0.1691, 0.0011], ["Ga", 0.5003, 0.4994, 0.0004], ["Ga", 0.6677, 0.8327, 0.9996], ["Ga", 0.498, 0.9996, 0.0005], ["Ga", 0.6658, 0.3318, 0.0096], ["Ga", 0.8244, 0.6603, 0.0], ["Ga", 0.8364, 0.1744, 0.9996], ["N", 0.1701, 0.6714, 0.0139], ["N", 0.3327, 0.0028, 0.0146], ["N", 0.1635, 0.171, 0.0142], ["N", 0.334, 0.5002, 0.0144], ["N", 0.5018, 0.8352, 0.0143], ["N", 0.4989, 0.3326, 0.0157], ["N", 0.6651, 0.667, 0.0151], ["N", 0.8315, 0.0038, 0.0137], ["N", 0.6655, 0.1647, 0.0154], ["N", 0.8343, 0.4999, 0.0147], ["N", 0.9947, 0.8329, 0.0129], ["N", 0.9986, 0.3388, 0.015], ["Ga", 0.1677, 0.6673, 0.0571], ["Ga", 0.3333, 0.0002, 0.0576], ["Ga", 0.1655, 0.1674, 0.0573], ["Ga", 0.333, 0.4999, 0.0573], ["Ga", 0.5003, 0.833, 0.0573], ["Ga", 0.4978, 0.3334, 0.0589], ["Ga", 0.6666, 0.6671, 0.0576], ["Ga", 0.8331, 0.0002, 0.057], ["Ga", 0.6668, 0.1641, 0.0587], ["Ga", 0.8363, 0.5024, 0.0585], ["Ga", 0.9994, 0.8337, 0.0569], ["Ga", 0.0001, 0.3341, 0.0575], ["N", 0.0, 0.5, 0.0716], ["N", 0.1667, 0.8333, 0.0716], ["N", 0.0, 0.0, 0.0716], ["N", 0.1667, 0.3333, 0.0716], ["N", 0.3333, 0.6667, 0.0716], ["N", 0.3333, 0.1667, 0.0716], ["N", 0.5, 0.5, 0.0716], ["N", 0.6667, 0.8333, 0.0716], ["N", 0.5, 0.0, 0.0716], ["N", 0.6667, 0.3333, 0.0716], ["N", 0.8333, 0.6667, 0.0716], ["N", 0.8333, 0.1667, 0.0716], ["Ga", 0.0, 0.5, 0.1149], ["Ga", 0.1667, 0.8333, 0.1149], ["Ga", 0.0, 0.0, 0.1149], ["Ga", 0.1667, 0.3333, 0.1149], ["Ga", 0.3333, 0.6667, 0.1149], ["Ga", 0.3333, 0.1667, 0.1149], ["Ga", 0.5, 0.5, 0.1149], ["Ga", 0.6667, 0.8333, 0.1149], ["Ga", 0.5, 0.0, 0.1149], ["Ga", 0.6667, 0.3333, 0.1149], ["Ga", 0.8333, 0.6667, 0.1149], ["Ga", 0.8333, 0.1667, 0.1149], ["N", 0.1667, 0.6667, 0.1291], ["N", 0.3333, 1.0, 0.1291], ["N", 0.1667, 0.1667, 0.1291], ["N", 0.3333, 0.5, 0.1291], ["N", 0.5, 0.8333, 0.1291], ["N", 0.5, 0.3333, 0.1291], ["N", 0.6667, 0.6667, 0.1291], ["N", 0.8333, 1.0, 0.1291], ["N", 0.6667, 0.1667, 0.1291], ["N", 0.8333, 0.5, 0.1291], ["N", 0.0, 0.8333, 0.1291], ["N", 1.0, 0.3333, 0.1291], ["Ga", 0.1667, 0.6667, 0.1724], ["Ga", 0.3333, 1.0, 0.1724], ["Ga", 0.1667, 0.1667, 0.1724], ["Ga", 0.3333, 0.5, 0.1724], ["Ga", 0.5, 0.8333, 0.1724], ["Ga", 0.5, 0.3333, 0.1724], ["Ga", 0.6667, 0.6667, 0.1724], ["Ga", 0.8333, 1.0, 0.1724], ["Ga", 0.6667, 0.1667, 0.1724], ["Ga", 0.8333, 0.5, 0.1724], ["Ga", 0.0, 0.8333, 0.1724], ["Ga", 1.0, 0.3333, 0.1724], ["N", 0.0, 0.5, 0.1865], ["N", 0.1667, 0.8333, 0.1865], ["N", 0.0, 0.0, 0.1865], ["N", 0.1667, 0.3333, 0.1865], ["N", 0.3333, 0.6667, 0.1865], ["N", 0.3333, 0.1667, 0.1865], ["N", 0.5, 0.5, 0.1865], ["N", 0.6667, 0.8333, 0.1865], ["N", 0.5, 0.0, 0.1865], ["N", 0.6667, 0.3333, 0.1865], ["N", 0.8333, 0.6667, 0.1865], ["N", 0.8333, 0.1667, 0.1865], ["Ga", 0.0, 0.5, 0.2298], ["Ga", 0.1667, 0.8333, 0.2298], ["Ga", 0.0, 0.0, 0.2298], ["Ga", 0.1667, 0.3333, 0.2298], ["Ga", 0.3333, 0.6667, 0.2298], ["Ga", 0.3333, 0.1667, 0.2298], ["Ga", 0.5, 0.5, 0.2298], ["Ga", 0.6667, 0.8333, 0.2298], ["Ga", 0.5, 0.0, 0.2298], ["Ga", 0.6667, 0.3333, 0.2298], ["Ga", 0.8333, 0.6667, 0.2298], ["Ga", 0.8333, 0.1667, 0.2298], ["N", 0.1667, 0.6667, 0.244], ["N", 0.3333, 1.0, 0.244], ["N", 0.1667, 0.1667, 0.244], ["N", 0.3333, 0.5, 0.244], ["N", 0.5, 0.8333, 0.244], ["N", 0.5, 0.3333, 0.244], ["N", 0.6667, 0.6667, 0.244], ["N", 0.8333, 1.0, 0.244], ["N", 0.6667, 0.1667, 0.244], ["N", 0.8333, 0.5, 0.244], ["N", 0.0, 0.8333, 0.244], ["N", 1.0, 0.3333, 0.244], ["H", 0.3333, 1.0, 0.2665], ["H", 0.1667, 0.1667, 0.2665], ["H", 0.3333, 0.5, 0.2665], ["H", 0.5, 0.8333, 0.2665], ["H", 0.6667, 0.6667, 0.2665], ["H", 0.6667, 0.1667, 0.2665], ["H", 0.8333, 0.5, 0.2665], ["H", 0.0, 0.8333, 0.2665], ["H", 1.0, 0.3333, 0.2665], ["O", 0.5211, 0.4916, 0.9611], ["Y", 0.32, 0.817, 0.6896], ["O", 0.0198, 0.5291, 0.9589], ["O", 0.2898, 0.8749, 0.9035], ["O", 0.9922, 0.7852, 0.8985], ["O", 0.6699, 0.8255, 0.9587], ["O", 0.8277, 0.1937, 0.9598], ["Lu", 0.8386, 0.7923, 0.8189], ["Lu", 0.9375, 0.3276, 0.8077], ["O", 0.4919, 0.9947, 0.6613], ["Y", 0.2046, 0.2423, 0.81], ["Y", 0.724, 0.2644, 0.8721], ["Lu", 0.1659, 0.4408, 0.8653], ["O", 0.0734, 0.2673, 0.8985], ["O", 0.5498, 0.2334, 0.9065], ["O", 0.339, 0.4043, 0.8463], ["O", 0.3114, 0.9064, 0.7775], ["O", 0.3232, 0.1718, 0.6599], ["O", 0.3313, 0.4305, 0.7822], ["O", 0.6445, 0.3291, 0.6622], ["O", 0.6471, 0.0534, 0.7718], ["Lu", 0.6561, 0.4976, 0.6894], ["O", 0.3041, 0.1279, 0.7183], ["Y", 0.1515, 0.9559, 0.7487], ["O", 0.7767, 0.1443, 0.8346], ["O", 0.2484, 0.1208, 0.9007], ["O", 0.2586, 0.1316, 0.7788], ["Y", 0.3763, 0.0605, 0.9309], ["Lu", 0.473, 0.1602, 0.6861], ["O", 0.6468, 0.5993, 0.7923], ["Lu", 0.9956, 0.6501, 0.6867], ["O", 0.0221, 0.4881, 0.7212], ["Y", 0.8516, 0.8537, 0.6879], ["O", 0.14, 0.3494, 0.9596], ["O", 0.5413, 0.2685, 0.7787], ["O", 0.5431, 0.5472, 0.7245], ["O", 0.8256, 0.3999, 0.7779], ["Lu", 0.9704, 0.6092, 0.8713], ["Y", 0.6955, 0.4444, 0.8082], ["Lu", 0.4117, 0.0973, 0.807], ["Lu", 0.1484, 0.948, 0.8684], ["O", 0.1563, 0.8124, 0.6618], ["O", 0.1576, 0.3381, 0.6642], ["O", 0.1647, 0.8487, 0.9594], ["O", 0.6529, 0.7906, 0.838], ["O", 0.3254, 0.1812, 0.9612], ["O", 0.9506, 0.4243, 0.8503], ["Y", 0.4683, 0.5979, 0.8182], ["Y", 0.9827, 0.6068, 0.7557], ["O", 0.5024, 0.0096, 0.7166], ["O", 0.1335, 0.5555, 0.9005], ["Lu", 0.9712, 0.8168, 0.9416], ["O", 0.8132, 0.6344, 0.9595], ["O", 0.8327, 0.6676, 0.6621], ["O", 0.3334, 0.6653, 0.6625], ["Lu", 0.9675, 0.3565, 0.9285], ["Y", 0.6577, 0.4459, 0.9298], ["Lu", 0.7222, 0.7143, 0.7515], ["Y", 0.1598, 0.1958, 0.9354], ["O", 0.2406, 0.3558, 0.7197], ["O", 0.3501, 0.679, 0.7255], ["O", 0.816, 0.1827, 0.7195], ["O", 0.5066, 0.0123, 0.9601], ["Y", 0.4111, 0.3219, 0.7473], ["O", 0.8249, 0.1654, 0.6605], ["O", 0.0572, 0.2672, 0.8362], ["Lu", 0.1896, 0.4631, 0.7532], ["O", 0.5286, 0.823, 0.9051], ["O", 0.7882, 0.1425, 0.8991], ["O", 0.4583, 0.9524, 0.8342], ["O", 0.0065, 0.0135, 0.7236], ["O", 0.7137, 0.8803, 0.7234], ["Lu", 0.2021, 0.6955, 0.9361], ["O", 0.9777, 0.4883, 0.6601], ["O", 0.6816, 0.8505, 0.6626], ["O", 0.0289, 0.2567, 0.7744], ["Lu", 0.6723, 0.0118, 0.6878], ["O", 0.3137, 0.6385, 0.8452], ["Y", 0.914, 0.1046, 0.8651], ["O", 0.5776, 0.2882, 0.8419], ["Lu", 0.6798, 0.2337, 0.7477], ["O", 0.1566, 0.7774, 0.8476], ["O", 0.0079, 0.0105, 0.6611], ["O", 0.9982, 0.0086, 0.9581], ["Lu", 0.8709, 0.0638, 0.7502], ["O", 0.1404, 0.779, 0.7226], ["Lu", 0.257, 0.7438, 0.8106], ["Y", 0.4231, 0.2958, 0.8726], ["O", 0.1138, 0.5583, 0.7869], ["O", 0.5367, 0.4955, 0.9016], ["Lu", 0.9773, 0.3337, 0.6863], ["O", 0.8366, 0.6524, 0.7195], ["O", 0.8276, 0.6088, 0.8398], ["O", 0.8323, 0.4394, 0.9047], ["O", 0.503, 0.5042, 0.6625], ["Lu", 0.3776, 0.5408, 0.6925], ["Lu", 0.6407, 0.9468, 0.8125], ["Lu", 0.4601, 0.8671, 0.7528], ["O", 0.9491, 0.7714, 0.7759], ["Lu", 0.1696, 0.1665, 0.6887], ["O", 0.4528, 0.7565, 0.7917], ["Lu", 0.3935, 0.8209, 0.872], ["Y", 0.5078, 0.6457, 0.932], ["O", 0.9793, 0.9614, 0.8482], ["Y", 0.6701, 0.001, 0.9351], ["O", 0.3503, 0.6672, 0.9592], ["O", 0.5887, 0.3207, 0.7192], ["O", 0.791, 0.9068, 0.7843], ["O", 0.2869, 0.1228, 0.8395]]}, "structure_after_r2scan": {"lattice_angstrom": [[9.567, 5.524, 0.0], [-9.567, 5.524, 0.0], [0.0, 0.0, 45.205]], "sites_fractional": [["Ga", 0.9979, 0.4973, 0.6191], ["Ga", 0.1657, 0.8307, 0.6209], ["Ga", 0.001, 0.0015, 0.6201], ["Ga", 0.1662, 0.3329, 0.6221], ["Ga", 0.3329, 0.6641, 0.6213], ["Ga", 0.3321, 0.1669, 0.6193], ["Ga", 0.5002, 0.4981, 0.6211], ["Ga", 0.6681, 0.8335, 0.6212], ["Ga", 0.4989, 0.9975, 0.6197], ["Ga", 0.6645, 0.3312, 0.6211], ["Ga", 0.8329, 0.6652, 0.6201], ["Ga", 0.832, 0.1647, 0.6195], ["N", 0.1668, 0.6645, 0.6064], ["N", 0.3316, 0.9978, 0.6065], ["N", 0.1659, 0.1683, 0.6062], ["N", 0.3329, 0.4978, 0.6072], ["N", 0.5001, 0.8309, 0.6067], ["N", 0.4996, 0.3331, 0.6059], ["N", 0.6666, 0.6663, 0.6068], ["N", 0.8336, 0.9989, 0.6059], ["N", 0.6649, 0.1655, 0.6062], ["N", 0.8309, 0.4981, 0.6062], ["N", 0.0002, 0.8327, 0.6067], ["N", 0.0006, 0.3317, 0.6063], ["Ga", 0.1671, 0.6666, 0.5634], ["Ga", 0.333, 0.9996, 0.5633], ["Ga", 0.1664, 0.1674, 0.5633], ["Ga", 0.3331, 0.4995, 0.5639], ["Ga", 0.5001, 0.8328, 0.5636], ["Ga", 0.5003, 0.3338, 0.5633], ["Ga", 0.6665, 0.6667, 0.5636], ["Ga", 0.8333, 0.9997, 0.5632], ["Ga", 0.6664, 0.1669, 0.5633], ["Ga", 0.8326, 0.4996, 0.5632], ["Ga", 0.0002, 0.8334, 0.5635], ["Ga", 0.0007, 0.333, 0.5633], ["N", 0.0, 0.5, 0.5491], ["N", 0.1667, 0.8333, 0.5491], ["N", 0.0, 0.0, 0.5491], ["N", 0.1667, 0.3333, 0.5491], ["N", 0.3333, 0.6667, 0.5491], ["N", 0.3333, 0.1667, 0.5491], ["N", 0.5, 0.5, 0.5491], ["N", 0.6667, 0.8333, 0.5491], ["N", 0.5, 0.0, 0.5491], ["N", 0.6667, 0.3333, 0.5491], ["N", 0.8333, 0.6667, 0.5491], ["N", 0.8333, 0.1667, 0.5491], ["Ga", 0.0, 0.5, 0.5058], ["Ga", 0.1667, 0.8333, 0.5058], ["Ga", 0.0, 0.0, 0.5058], ["Ga", 0.1667, 0.3333, 0.5058], ["Ga", 0.3333, 0.6667, 0.5058], ["Ga", 0.3333, 0.1667, 0.5058], ["Ga", 0.5, 0.5, 0.5058], ["Ga", 0.6667, 0.8333, 0.5058], ["Ga", 0.5, 0.0, 0.5058], ["Ga", 0.6667, 0.3333, 0.5058], ["Ga", 0.8333, 0.6667, 0.5058], ["Ga", 0.8333, 0.1667, 0.5058], ["N", 0.1667, 0.6667, 0.4916], ["N", 0.3333, 1.0, 0.4916], ["N", 0.1667, 0.1667, 0.4916], ["N", 0.3333, 0.5, 0.4916], ["N", 0.5, 0.8333, 0.4916], ["N", 0.5, 0.3333, 0.4916], ["N", 0.6667, 0.6667, 0.4916], ["N", 0.8333, 1.0, 0.4916], ["N", 0.6667, 0.1667, 0.4916], ["N", 0.8333, 0.5, 0.4916], ["N", 0.0, 0.8333, 0.4916], ["N", 1.0, 0.3333, 0.4916], ["Ga", 0.1667, 0.6667, 0.4483], ["Ga", 0.3333, 1.0, 0.4483], ["Ga", 0.1667, 0.1667, 0.4483], ["Ga", 0.3333, 0.5, 0.4483], ["Ga", 0.5, 0.8333, 0.4483], ["Ga", 0.5, 0.3333, 0.4483], ["Ga", 0.6667, 0.6667, 0.4483], ["Ga", 0.8333, 1.0, 0.4483], ["Ga", 0.6667, 0.1667, 0.4483], ["Ga", 0.8333, 0.5, 0.4483], ["Ga", 0.0, 0.8333, 0.4483], ["Ga", 1.0, 0.3333, 0.4483], ["N", 0.0, 0.5, 0.4342], ["N", 0.1667, 0.8333, 0.4342], ["N", 0.0, 0.0, 0.4342], ["N", 0.1667, 0.3333, 0.4342], ["N", 0.3333, 0.6667, 0.4342], ["N", 0.3333, 0.1667, 0.4342], ["N", 0.5, 0.5, 0.4342], ["N", 0.6667, 0.8333, 0.4342], ["N", 0.5, 0.0, 0.4342], ["N", 0.6667, 0.3333, 0.4342], ["N", 0.8333, 0.6667, 0.4342], ["N", 0.8333, 0.1667, 0.4342], ["Ga", 0.0, 0.5, 0.3909], ["Ga", 0.1667, 0.8333, 0.3909], ["Ga", 0.0, 0.0, 0.3909], ["Ga", 0.1667, 0.3333, 0.3909], ["Ga", 0.3333, 0.6667, 0.3909], ["Ga", 0.3333, 0.1667, 0.3909], ["Ga", 0.5, 0.5, 0.3909], ["Ga", 0.6667, 0.8333, 0.3909], ["Ga", 0.5, 0.0, 0.3909], ["Ga", 0.6667, 0.3333, 0.3909], ["Ga", 0.8333, 0.6667, 0.3909], ["Ga", 0.8333, 0.1667, 0.3909], ["N", 0.1667, 0.6667, 0.3767], ["N", 0.3333, 1.0, 0.3767], ["N", 0.1667, 0.1667, 0.3767], ["N", 0.3333, 0.5, 0.3767], ["N", 0.5, 0.8333, 0.3767], ["N", 0.5, 0.3333, 0.3767], ["N", 0.6667, 0.6667, 0.3767], ["N", 0.8333, 1.0, 0.3767], ["N", 0.6667, 0.1667, 0.3767], ["N", 0.8333, 0.5, 0.3767], ["N", 0.0, 0.8333, 0.3767], ["N", 1.0, 0.3333, 0.3767], ["H", 0.3333, 1.0, 0.3541], ["H", 0.1667, 0.1667, 0.3541], ["H", 0.3333, 0.5, 0.3541], ["H", 0.5, 0.8333, 0.3541], ["H", 0.6667, 0.6667, 0.3541], ["H", 0.6667, 0.1667, 0.3541], ["H", 0.8333, 0.5, 0.3541], ["H", 0.0, 0.8333, 0.3541], ["H", 1.0, 0.3333, 0.3541], ["Ga", 0.0057, 0.5047, 0.9983], ["Ga", 0.1687, 0.8369, 0.0004], ["Ga", 0.9994, 0.0048, 0.9989], ["Ga", 0.1649, 0.34, 0.999], ["Ga", 0.3394, 0.6668, 0.9995], ["Ga", 0.3324, 0.1689, 0.0009], ["Ga", 0.5018, 0.4984, 0.9999], ["Ga", 0.6696, 0.8321, 0.999], ["Ga", 0.4999, 0.9989, 0.0004], ["Ga", 0.6672, 0.3315, 0.0095], ["Ga", 0.8254, 0.6595, 0.9995], ["Ga", 0.8374, 0.174, 0.9993], ["N", 0.172, 0.6708, 0.0137], ["N", 0.3346, 0.0024, 0.0145], ["N", 0.165, 0.1703, 0.0138], ["N", 0.3355, 0.4994, 0.0141], ["N", 0.5038, 0.8345, 0.0141], ["N", 0.5003, 0.3325, 0.0157], ["N", 0.6665, 0.6665, 0.0148], ["N", 0.8335, 0.0035, 0.0133], ["N", 0.667, 0.1645, 0.0152], ["N", 0.8363, 0.4999, 0.0144], ["N", 0.9963, 0.8325, 0.0125], ["N", 0.0001, 0.3386, 0.0147], ["Ga", 0.1679, 0.6672, 0.0569], ["Ga", 0.3335, 0.0002, 0.0574], ["Ga", 0.1656, 0.1674, 0.057], ["Ga", 0.3331, 0.4997, 0.0571], ["Ga", 0.5005, 0.8328, 0.0571], ["Ga", 0.4979, 0.3335, 0.0588], ["Ga", 0.6666, 0.6671, 0.0574], ["Ga", 0.8333, 0.0002, 0.0567], ["Ga", 0.6669, 0.1639, 0.0585], ["Ga", 0.8366, 0.5026, 0.0582], ["Ga", 0.9994, 0.8338, 0.0566], ["Ga", 0.0003, 0.3342, 0.0572], ["N", 0.0, 0.5, 0.0716], ["N", 0.1667, 0.8333, 0.0716], ["N", 0.0, 0.0, 0.0716], ["N", 0.1667, 0.3333, 0.0716], ["N", 0.3333, 0.6667, 0.0716], ["N", 0.3333, 0.1667, 0.0716], ["N", 0.5, 0.5, 0.0716], ["N", 0.6667, 0.8333, 0.0716], ["N", 0.5, 0.0, 0.0716], ["N", 0.6667, 0.3333, 0.0716], ["N", 0.8333, 0.6667, 0.0716], ["N", 0.8333, 0.1667, 0.0716], ["Ga", 0.0, 0.5, 0.1149], ["Ga", 0.1667, 0.8333, 0.1149], ["Ga", 0.0, 0.0, 0.1149], ["Ga", 0.1667, 0.3333, 0.1149], ["Ga", 0.3333, 0.6667, 0.1149], ["Ga", 0.3333, 0.1667, 0.1149], ["Ga", 0.5, 0.5, 0.1149], ["Ga", 0.6667, 0.8333, 0.1149], ["Ga", 0.5, 0.0, 0.1149], ["Ga", 0.6667, 0.3333, 0.1149], ["Ga", 0.8333, 0.6667, 0.1149], ["Ga", 0.8333, 0.1667, 0.1149], ["N", 0.1667, 0.6667, 0.1291], ["N", 0.3333, 1.0, 0.1291], ["N", 0.1667, 0.1667, 0.1291], ["N", 0.3333, 0.5, 0.1291], ["N", 0.5, 0.8333, 0.1291], ["N", 0.5, 0.3333, 0.1291], ["N", 0.6667, 0.6667, 0.1291], ["N", 0.8333, 1.0, 0.1291], ["N", 0.6667, 0.1667, 0.1291], ["N", 0.8333, 0.5, 0.1291], ["N", 0.0, 0.8333, 0.1291], ["N", 1.0, 0.3333, 0.1291], ["Ga", 0.1667, 0.6667, 0.1724], ["Ga", 0.3333, 1.0, 0.1724], ["Ga", 0.1667, 0.1667, 0.1724], ["Ga", 0.3333, 0.5, 0.1724], ["Ga", 0.5, 0.8333, 0.1724], ["Ga", 0.5, 0.3333, 0.1724], ["Ga", 0.6667, 0.6667, 0.1724], ["Ga", 0.8333, 1.0, 0.1724], ["Ga", 0.6667, 0.1667, 0.1724], ["Ga", 0.8333, 0.5, 0.1724], ["Ga", 0.0, 0.8333, 0.1724], ["Ga", 1.0, 0.3333, 0.1724], ["N", 0.0, 0.5, 0.1865], ["N", 0.1667, 0.8333, 0.1865], ["N", 0.0, 0.0, 0.1865], ["N", 0.1667, 0.3333, 0.1865], ["N", 0.3333, 0.6667, 0.1865], ["N", 0.3333, 0.1667, 0.1865], ["N", 0.5, 0.5, 0.1865], ["N", 0.6667, 0.8333, 0.1865], ["N", 0.5, 0.0, 0.1865], ["N", 0.6667, 0.3333, 0.1865], ["N", 0.8333, 0.6667, 0.1865], ["N", 0.8333, 0.1667, 0.1865], ["Ga", 0.0, 0.5, 0.2298], ["Ga", 0.1667, 0.8333, 0.2298], ["Ga", 0.0, 0.0, 0.2298], ["Ga", 0.1667, 0.3333, 0.2298], ["Ga", 0.3333, 0.6667, 0.2298], ["Ga", 0.3333, 0.1667, 0.2298], ["Ga", 0.5, 0.5, 0.2298], ["Ga", 0.6667, 0.8333, 0.2298], ["Ga", 0.5, 0.0, 0.2298], ["Ga", 0.6667, 0.3333, 0.2298], ["Ga", 0.8333, 0.6667, 0.2298], ["Ga", 0.8333, 0.1667, 0.2298], ["N", 0.1667, 0.6667, 0.244], ["N", 0.3333, 1.0, 0.244], ["N", 0.1667, 0.1667, 0.244], ["N", 0.3333, 0.5, 0.244], ["N", 0.5, 0.8333, 0.244], ["N", 0.5, 0.3333, 0.244], ["N", 0.6667, 0.6667, 0.244], ["N", 0.8333, 1.0, 0.244], ["N", 0.6667, 0.1667, 0.244], ["N", 0.8333, 0.5, 0.244], ["N", 0.0, 0.8333, 0.244], ["N", 1.0, 0.3333, 0.244], ["H", 0.3333, 1.0, 0.2665], ["H", 0.1667, 0.1667, 0.2665], ["H", 0.3333, 0.5, 0.2665], ["H", 0.5, 0.8333, 0.2665], ["H", 0.6667, 0.6667, 0.2665], ["H", 0.6667, 0.1667, 0.2665], ["H", 0.8333, 0.5, 0.2665], ["H", 0.0, 0.8333, 0.2665], ["H", 1.0, 0.3333, 0.2665], ["O", 0.5237, 0.4887, 0.9607], ["Y", 0.3234, 0.8116, 0.69], ["O", 0.0243, 0.5275, 0.9582], ["O", 0.2933, 0.8744, 0.9032], ["O", 0.9969, 0.7788, 0.8982], ["O", 0.6754, 0.8241, 0.9581], ["O", 0.8288, 0.1924, 0.9594], ["Lu", 0.8504, 0.7867, 0.8184], ["Lu", 0.9455, 0.3216, 0.8074], ["O", 0.4954, 0.9911, 0.661], ["Y", 0.2138, 0.2356, 0.8102], ["Y", 0.7319, 0.258, 0.8719], ["Lu", 0.1745, 0.4359, 0.8649], ["O", 0.0815, 0.2659, 0.8985], ["O", 0.5563, 0.228, 0.9064], ["O", 0.3482, 0.3977, 0.8462], ["O", 0.322, 0.8997, 0.7767], ["O", 0.3257, 0.1662, 0.6596], ["O", 0.3391, 0.4239, 0.7822], ["O", 0.645, 0.3261, 0.6615], ["O", 0.6607, 0.0474, 0.7716], ["Lu", 0.6595, 0.4936, 0.6895], ["O", 0.3094, 0.1221, 0.7181], ["Y", 0.1577, 0.9499, 0.7489], ["O", 0.7861, 0.1385, 0.8345], ["O", 0.2538, 0.1172, 0.9006], ["O", 0.2678, 0.126, 0.7787], ["Y", 0.3803, 0.0573, 0.931], ["Lu", 0.4771, 0.156, 0.6861], ["O", 0.6532, 0.589, 0.7915], ["Lu", 0.9992, 0.6454, 0.6868], ["O", 0.0291, 0.485, 0.7208], ["Y", 0.8547, 0.8494, 0.6878], ["O", 0.1425, 0.3463, 0.9591], ["O", 0.5487, 0.2603, 0.7786], ["O", 0.5463, 0.5422, 0.7239], ["O", 0.8331, 0.3933, 0.7775], ["Lu", 0.979, 0.6033, 0.8712], ["Y", 0.7029, 0.4366, 0.8079], ["Lu", 0.4196, 0.0892, 0.8069], ["Lu", 0.1568, 0.9427, 0.8685], ["O", 0.1602, 0.8072, 0.6616], ["O", 0.163, 0.3343, 0.664], ["O", 0.17, 0.8479, 0.9591], ["O", 0.6652, 0.7828, 0.8372], ["O", 0.3325, 0.1808, 0.9609], ["O", 0.96, 0.4175, 0.8505], ["Y", 0.4782, 0.5913, 0.8182], ["Y", 0.9908, 0.6017, 0.7558], ["O", 0.5087, 0.0057, 0.7166], ["O", 0.147, 0.5573, 0.8997], ["Lu", 0.9759, 0.8141, 0.9413], ["O", 0.8162, 0.6318, 0.9589], ["O", 0.8363, 0.664, 0.6618], ["O", 0.3367, 0.6616, 0.6622], ["Lu", 0.9731, 0.352, 0.9283], ["Y", 0.6633, 0.4415, 0.9295], ["Lu", 0.7252, 0.7073, 0.7513], ["Y", 0.1685, 0.1955, 0.9353], ["O", 0.2451, 0.3486, 0.7195], ["O", 0.354, 0.6722, 0.7253], ["O", 0.8237, 0.1781, 0.7191], ["O", 0.5103, 0.0095, 0.96], ["Y", 0.4183, 0.3157, 0.7475], ["O", 0.828, 0.1649, 0.6599], ["O", 0.066, 0.2611, 0.8358], ["Lu", 0.1974, 0.4558, 0.7535], ["O", 0.5318, 0.8195, 0.9048], ["O", 0.7967, 0.1367, 0.8989], ["O", 0.4674, 0.9444, 0.8341], ["O", 0.0098, 0.0057, 0.7233], ["O", 0.7141, 0.8742, 0.7231], ["Lu", 0.2077, 0.6941, 0.9359], ["O", 0.9826, 0.4847, 0.6597], ["O", 0.6883, 0.8505, 0.6619], ["O", 0.0363, 0.25, 0.774], ["Lu", 0.6776, 0.009, 0.6877], ["O", 0.3228, 0.632, 0.8443], ["Y", 0.9241, 0.1002, 0.865], ["O", 0.586, 0.2816, 0.8417], ["Lu", 0.686, 0.2264, 0.7475], ["O", 0.1675, 0.7719, 0.8477], ["O", 0.009, 0.0076, 0.6609], ["O", 0.0041, 0.008, 0.9573], ["Lu", 0.8759, 0.0581, 0.7504], ["O", 0.1446, 0.7746, 0.7222], ["Lu", 0.2659, 0.7366, 0.8098], ["Y", 0.4306, 0.2885, 0.8724], ["O", 0.1206, 0.5506, 0.7866], ["O", 0.5438, 0.4912, 0.9013], ["Lu", 0.9829, 0.3305, 0.6863], ["O", 0.84, 0.6473, 0.7193], ["O", 0.8408, 0.603, 0.8386], ["O", 0.8389, 0.4343, 0.9044], ["O", 0.5081, 0.5035, 0.6619], ["Lu", 0.3786, 0.5333, 0.6922], ["Lu", 0.65, 0.9392, 0.8128], ["Lu", 0.4739, 0.8606, 0.7523], ["O", 0.961, 0.7679, 0.7757], ["Lu", 0.173, 0.1596, 0.6891], ["O", 0.4632, 0.7496, 0.7914], ["Lu", 0.3918, 0.8118, 0.8718], ["Y", 0.5132, 0.6429, 0.9315], ["O", 0.9892, 0.9573, 0.8475], ["Y", 0.6729, 0.9979, 0.9347], ["O", 0.3555, 0.6654, 0.9589], ["O", 0.5952, 0.3159, 0.7192], ["O", 0.798, 0.8966, 0.7836], ["O", 0.2958, 0.116, 0.8394]]}, "definitions": "The barrier for holes is the channel's valence edge less the insulator's, and that for electrons is the insulator's conduction edge less the channel's. By our own rule, the glass's valence edge passes over one filled level for every 20 anions, which in oxides usually puts it 0.2 to 0.7 eV under the highest, and with nitrogen can put it further. Its conduction edge passes over up to as many empty levels that are spread over fewer than ten atoms.", "notes_on_the_results": {"caveats": ["Half or more of this design's stacks partly crystallised, so its mean barriers aren't those of a wholly amorphous insulator."]}, "run_times": ["r²SCAN and HSE06 on the channel's crystal (4 atoms): 11 s on 16 vCPUs (Intel Xeon).", "melt, quench and vibrations of the glass with PET-MAD, 6 runs (100 atoms): 1,246 to 2,812 s each on 4 vCPUs (AMD EPYC).", "r²SCAN relaxation of the glass in the DFT code, 6 runs (100 atoms): 221 to 1,727 s each on 16 vCPUs (AMD EPYC, Intel Xeon).", "levels of the glass in the DFT code, once with HSE06 and twice with dielectric-dependent PBE0, 6 runs (100 atoms): 574 to 1,264 s each on 16 vCPUs (Intel Xeon).", "melt and quench of the insulator on the channel with PET-MAD, 10 runs (277 atoms): 1,015 to 1,578 s each on 16 vCPUs (AMD EPYC).", "r²SCAN relaxation of the stack in the DFT code, 10 runs (367 atoms): 372 to 1,141 s each on 16 vCPUs (Intel Xeon)."]}